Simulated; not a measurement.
{"formula": "SmPd2Ga", "space_group": "Pnma", "property": "orbital make-up of the electronic states", "method": {"name": "r²SCAN, with Löwdin's projections of the states", "program": "our DFT code", "known_error": "In our tests on 61 crystals, our DFT code and VASP agreed within 0.05 eV on a centre and 1 point on a share nine times in ten, but another choice of orbitals often changes a share by 10 to 60% of itself, and typically moves a centre by 0.1 eV, or by 0.3 for an early metal's d and 0.7 for a metal's p."}, "notes": ["Our DFT code projects the states on free atoms' orbitals, made orthogonal by Löwdin's method, and our own script averages over energy, so counts and shares are approximate.", "A shell's centre is the mean energy of the middle 80% of its filled states, over all its element's atoms, and its marks are the means around their 10% and 90% points. Its count includes its share of the bonds, so a formally empty shell has one too.", "Energies are from the Fermi level, and states are counted down to −12 eV, or −17 for Sm 5d, Ga 4s and Ga 4p. A shell may have gaps between its marks, so its centre is a mean and needn't be a level. Weight in a distant band can pull a mark far out, and the centre too.", "Densities of states are of both spins, and are converged to about 5%, except beside narrow peaks and in dips. Those at the Fermi level are averaged over about 0.1 eV, so beside a steep edge they take in its tail.", "The rest of the states lies in shells that aren't named, such as most elements' outer s, or in no orbital, as between the atoms. Most metals' empty p shells aren't projected on, so their neighbours' counts and shares take in part of that weight.", "The d shell of Sm is wide enough to take in part of the neighbours' states, so its weight in the filled states and at the Fermi level can be too high.", "The remaining notes are on the crystal's structure and ground state.", "Sm is calculated as trivalent, with its 4f electrons held in the core, so their moment and levels are left out. Its PAW file is pslibrary's, regenerated with an added f projector that was set by agreement with VASP."], "structure": {"cell": {"a": 7.457, "b": 7.087, "c": 5.665}, "sites": [["Sm", "4c", 0.0327, 0.25, 0.148], ["Pd", "8d", 0.1794, 0.0526, 0.5886], ["Ga", "4c", 0.3815, 0.25, 0.8525]], "relaxed_in": "r²SCAN", "starting_structure": "a calculated one from the Materials Project"}, "values": {"filled_shells": {"Sm 5d": {"electrons_per_atom": 2.0, "centre_eV": -2.52, "lower_mark_eV": -5.8, "upper_mark_eV": -0.3}, "Pd 4d": {"electrons_per_atom": 9.3, "centre_eV": -3.25, "lower_mark_eV": -4.5, "upper_mark_eV": -2.0}, "Ga 4s": {"electrons_per_atom": 1.2, "centre_eV": -6.88, "lower_mark_eV": -8.2, "upper_mark_eV": -1.9}, "Ga 4p": {"electrons_per_atom": 2.3, "centre_eV": -2.82, "lower_mark_eV": -4.9, "upper_mark_eV": -0.4}}, "states_at_the_fermi_level_per_eV_per_atom": 0.48, "mean_states_per_eV_per_atom_in_ranges_from_the_fermi_level": {"−1.5 to 0 eV": 0.45, "−0.3 to 0 eV": 0.53, "0 to 0.3 eV": 0.48, "0 to 1.5 eV": 0.49}, "shares_at_the_fermi_level_percent": {"Ga 4p": 33, "Sm 5d": 31, "Pd 4d": 19, "Ga 4s": 3, "the rest": 14}, "states_at_the_fermi_level_per_eV_per_atom_of_its_element": {"Sm 5d": 0.6, "Pd 4d": 0.19, "Ga 4s": 0.059, "Ga 4p": 0.63}}, "ground_state": {"method": "r²SCAN", "program": "our DFT code", "energy_above_hull_meV_per_atom": 0, "magnetic_order_without_4f_moments": "none"}, "notes_on_the_results": {"notes": ["Within 1.5 eV of the Fermi level the density of states, per eV and atom and averaged over about 0.1 eV, is highest (0.62) at +1.20 eV. Within 1.5 eV of the Fermi level it is lowest (0.31) at −1.05 eV."]}, "run_times": {"this_property": ["Our DFT code, r²SCAN single point with density of states (16 atoms, 175 k-points, 1,080-point k-mesh for the density of states): 54 s on 16 vCPUs (AMD EPYC)."]}}